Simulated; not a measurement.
{"formula": "La2Rh6P", "space_group": "Fm-3m", "property": "Raman spectrum", "method": {"name": "harmonic modes at Γ, from force constants by displacements in r²SCAN", "program": "The DFT code, with our own scripts for the modes and their symmetries", "known_error": "In our tests on 8 metals, half of 23 measured Raman lines were met within 2.1%, but three were 13 to 15% off."}, "notes": ["Only a few kinds of bond are examined in naming a mode's motion, so it may also stretch others.", "The lines' areas aren't calculated.", "Scattering by magnons is left out.", "The k-points can move a metal's low modes far: in our tests a denser mesh raised one by half in one metal, and made a large imaginary one real in another."], "caution": "Some of these results are doubtful; see the notes after them.", "values": {"lines_allowed_by_symmetry": 4, "strongest_line_cm-1": null, "strongest_line_percent_of_area": null, "strongest_line_efficiency_1e-9_per_cm_per_sr": null, "total_efficiency_1e-9_per_cm_per_sr": null, "lines": [{"frequency_cm-1": 85, "symmetry": "T2g", "kinetic_energy_and_motion": "La 64%, Rh 36%"}, {"frequency_cm-1": 161, "symmetry": "Eg", "kinetic_energy_and_motion": "Rh 100%; stretches Rh–P antisymmetrically"}, {"frequency_cm-1": 163, "symmetry": "T2g", "kinetic_energy_and_motion": "Rh 64%, La 36%; bends Rh₆P groups"}, {"frequency_cm-1": 202, "symmetry": "A1g", "kinetic_energy_and_motion": "Rh 100%; stretches Rh–P symmetrically"}], "optical_modes_by_where_symmetry_allows_them": {"Raman": "A1g + Eg + 2T2g", "infrared": "3T1u", "neither Raman nor infrared": "T1g + T2u"}}, "structure": {"cell": {"a": 8.53}, "sites": [["La", "8c", 0.25, 0.25, 0.25], ["Rh", "24e", 0.2662, 0, 0], ["P", "4a", 0, 0, 0]], "relaxed_in": "r²SCAN", "starting_structure": "a calculated one from the Alexandria database"}, "ground_state": {"method": "r²SCAN", "program": "dft", "energy_above_hull_meV_per_atom": 0, "magnetic_order": "ferromagnetic", "kind_of_order_is_decided_in_this_method": false}, "notes_on_the_results": {"notes": ["In r²SCAN the crystal has no gap, so any laser would be in resonance.", "A separate calculation of its harmonic spectrum, by frozen waves, found no imaginary mode at its own wavevectors.", "The remaining notes are on the crystal's structure and ground state.", "The magnetic order is undecided, since the lowest states are too close to rank with confidence. DFT often gives a metal weak moments that the real one lacks, so this one's may not be real."]}, "run_times": {"this_property": ["r²SCAN finite-difference Γ-point phonons with their ground state (9 atoms, 8×8×8 k-mesh, spin-polarised): 2.8 min on 16 vCPUs (Intel Xeon)."]}}